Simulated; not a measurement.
{"series": "dissociative adsorption, as the face changes (reaction: H₂Se(g) → SeH* + H*; crystal: Si; cover of the other sites: none)", "what_changes": "the face", "about": "These values are gathered from the members' own records, and the series may have further members that aren't given here. A pair of members is compared in the methods that have both. The methods disagree on it if two put it in opposite orders, each by more than any stated margin, and it's otherwise too close to tell if one is within that margin. Signs are counted likewise. A percentage is null where the mean size is within the margin. Agreement between methods doesn't show that they're right.", "quantities": [{"quantity": "the reaction energy, in eV", "methods_and_checks": ["Plane-wave PAW DFT on slabs in the DFT code, with no zero-point terms. A learned potential proposed the structures, r²SCAN+rVV10 converged them, and any other method is a single point on those. This sort of step missed our check against measurements. Against 3 measured activation energies of hydrides' and HCl's sticking on Si(001) and Ge(001), with zero-point terms added and the lowest of our mechanisms for each, r²SCAN+rVV10 was off by 0.33 eV on average (98% of their mean size), and too low in each. On the same structures the error was 0.26 eV (77%) in HSE06-D3(BJ), 0.21 eV (62%) in rev-vdW-DF2, 0.19 eV (57%) in RPBE. An apparent activation energy of sticking is only a rough measure of the saddle's energy from the gas. RPBE has no dispersion term, so can put a state that dispersion binds, as it does a large adsorbed molecule, far too high. The methods' agreement is therefore also counted without it."], "members": [{"member": "(001)-2×1, at the two atoms of one dimer (bare Si and bare Si)", "note": "Its own record lists a doubt.", "r²SCAN+rVV10": -2.76, "HSE06-D3(BJ)": -2.78, "rev-vdW-DF2": -2.51, "RPBE": -2.11}, {"member": "(111)-2×2 with adatoms, at an adatom and the nearest rest atom (bare Si and bare Si)", "note": "Its own record lists a doubt.", "r²SCAN+rVV10": -2.43, "HSE06-D3(BJ)": -2.56, "rev-vdW-DF2": -2.18, "RPBE": -1.97}], "agreement": {"margin": 0.03, "all methods but RPBE": {"on_each_member's_sign": {"agree": 2, "disagree": 0}, "on_each_pair's_order": {"agree": 1, "disagree": 0}}, "all methods": {"on_each_member's_sign": {"agree": 2, "disagree": 0}, "on_each_pair's_order": {"agree": 1, "disagree": 0}}, "HSE06-D3(BJ) against r²SCAN+rVV10": {"on_each_member's_sign": {"agree": 2, "disagree": 0}, "on_each_pair's_order": {"agree": 1, "disagree": 0}, "mean_difference": -0.075, "mean_absolute_difference_as_percent_of_the_mean_size": 2.9, "mean_absolute_difference_in_changes_between_members_as_percent_of_their_mean_size": 33.3}, "rev-vdW-DF2 against r²SCAN+rVV10": {"on_each_member's_sign": {"agree": 2, "disagree": 0}, "on_each_pair's_order": {"agree": 1, "disagree": 0}, "mean_difference": 0.25, "mean_absolute_difference_as_percent_of_the_mean_size": 9.6, "mean_absolute_difference_in_changes_between_members_as_percent_of_their_mean_size": 0.0}, "RPBE against r²SCAN+rVV10": {"on_each_member's_sign": {"agree": 2, "disagree": 0}, "on_each_pair's_order": {"agree": 1, "disagree": 0}, "mean_difference": 0.555, "mean_absolute_difference_as_percent_of_the_mean_size": 21.4, "mean_absolute_difference_in_changes_between_members_as_percent_of_their_mean_size": 57.6}}}]}